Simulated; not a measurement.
{"formula": "ScFe4Ru", "space_group": "F-43m", "property": "optical response and colour of a metal", "method": {"name": "r²SCAN", "program": "dft", "known_error": "In our tests on 21 metals, its reflectance near 633 nm missed the measured one by 4 percentage points in the median, but by 19 to 28 in copper, TiN and AuAl₂, and in an earlier test by 38 in VN."}, "notes": ["The spectrum is that of independent particles, without local fields or spin–orbit coupling. The free electrons' damping isn't calculated, but taken as 0.1 eV. The transitions between bands are smeared by 0.1 eV, and their lifetimes, which would smooth peaks and dips, are left out.", "A reflectance is a flat surface's at normal incidence, and the colour is that of its mirror reflection in daylight. They and ε are means over polarisations. The film is free-standing and has that mean ε, and the sunlight is AM1.5G. The sphere is far smaller than the wavelength, and a value for a range is a mean over photon energy. The dip is the lowest clear local minimum from 390 to 750 nm, and its place is only rough.", "These are the figures of the magnetic order that is given, and can change much with that order. The plasma energy and colour can be far off if the moments are false.", "The lowest plasmon is taken as the first energy at which ε₁ rises through zero with an ε₂ under 2, or under 5 if that zero is sharp. The strongest peak of energy loss can lie far higher. Over 8 eV ε₁ often grazes zero, so the plasmon can be many eV wide, and another zero could have counted. Its energy hasn't been tested against measurement.", "The remaining notes are on the crystal's structure and ground state.", "r²SCAN puts the magnetic metals Cr, Fe and Co too low in energy beside many of their compounds, so one that has been made can seem unstable, most of all where that element is among its competing phases.", "r²SCAN can give a metal moments that are too large, or that the real one lacks, and can choose the wrong order."], "caution": "The crystal's structure or ground state is in some doubt; see the notes after the results.", "structure": {"cell": {"a": 6.89}, "sites": [["Sc", "4a", 0, 0, 0], ["Fe", "16e", 0.6251, 0.6251, 0.6251], ["Ru", "4c", 0.25, 0.25, 0.25]], "relaxed_in": "r²SCAN", "starting_structure": "a calculated one from the Alexandria database"}, "values": {"unscreened_plasma_energy_of_free_electrons_eV": 2.79, "lowest_plasmon_eV": 9.41, "interband_onset_eV": null, "reflectance_percent": {"450 nm": 55, "550 nm": 60, "633 nm": 66, "650 nm": 65}, "permittivity_at_633_nm": {"ε1": -6.9, "ε2": 34}, "dip_in_reflectance": {"wavelength_nm": 480, "reflectance_percent": 51}, "interband_ε2": {"0.5 eV": 40, "0.75 eV": 60, "1 eV": 48, "1.25 eV": 37, "1.5 eV": 38, "2 eV": 32, "3 eV": 17, "5 eV": 9.4}, "plasmonic_quality_−ε1/ε2_at_633_nm": 0.2, "colour_CIELAB": {"L*": 82, "a*": 4, "b*": 6, "C*": 7}, "sunlight_absorbed_by_an_opaque_piece_percent": 39, "daylight_through_a_10_nm_film_percent": 19, "absorption_of_a_small_sphere_in_water_um2_per_um3": {"400 to 700 nm": 12, "700 to 1350 nm": 3.2}, "mean_interband_ε2_from_800_to_2500_nm": 47}, "ground_state": {"method": "r²SCAN", "program": "dft", "energy_above_hull_meV_per_atom": 88, "magnetic_order": "ferromagnetic"}, "notes_on_the_results": {"notes": ["The mean ε₁ first rises through zero at 0.31 eV, but with an ε₂ of 42 that is too damped to count as a plasmon. The lowest zero that is sharp, or has little loss, is the plasmon at 9.41 eV.", "Up to 8 eV, the mean ε₂ of the transitions between bands has a local peak of 63 at 0.7 eV. It is already over 1 at 0.3 eV, the lowest energy that is looked at, so no onset is given. A clear window, in which it stays under 1 just above the plasmon, is looked for only where the plasmon lies under 5 eV.", "The absorption of a small sphere of it in water has no strong, clear peak between 0.5 and 5 eV, but rises to 55 μm² per μm³ by 5 eV. The sphere's plasmon needs ε₁ near −3.5 and a small ε₂.", "The remaining notes are on the crystal's structure and ground state.", "The ground state leaves out spin–orbit coupling, which is strong on Ru, and can change or remove the moments, and with them the order and any gap."]}, "run_times": {"this_property": ["r²SCAN single point with independent-particle optics (6 atoms, 10×10×10 k-mesh, 109 bands, k·p interpolation between the k-points, spin-polarised): 2.2 min on 4 vCPUs (Intel Xeon)."]}}